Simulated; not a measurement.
{"formula": "ScAuSi", "space_group": "P2_1/m", "property": "orbital make-up of the electronic states", "method": {"name": "r²SCAN, with Löwdin's projections of the states", "program": "our DFT code", "known_error": "In our tests on 61 crystals, our DFT code and VASP agreed within 0.05 eV on a centre and 1 point on a share nine times in ten, but another choice of orbitals often changes a share by 10 to 60% of itself, and typically moves a centre by 0.1 eV, or by 0.3 for an early metal's d and 0.7 for a metal's p."}, "notes": ["Our DFT code projects the states on free atoms' orbitals, made orthogonal by Löwdin's method, and our own script averages over energy, so counts and shares are approximate.", "A shell's centre is the mean energy of the middle 80% of its filled states, over all its element's atoms, and its marks are the means around their 10% and 90% points. Its count includes its share of the bonds, so a formally empty shell has one too.", "Energies are from the Fermi level, and states are counted down to −12 eV, or −17 for Sc 3d and Si 3p. A shell may have gaps between its marks, so its centre is a mean and needn't be a level. Weight in a distant band can pull a mark far out, and the centre too.", "Densities of states are of both spins, and are converged to about 5%, except beside narrow peaks and in dips. Those at the Fermi level are averaged over about 0.1 eV, so beside a steep edge they take in its tail.", "The rest of the states lies in shells that aren't named, such as most elements' outer s, or in no orbital, as between the atoms. Most metals' empty p shells aren't projected on, so their neighbours' counts and shares take in part of that weight.", "The d shell of Sc is wide enough to take in part of the neighbours' states, so its weight in the filled states and at the Fermi level can be too high.", "These states are calculated without spin–orbit coupling, which would split Au 5d."], "values": {"filled_shells": {"Sc 3d": {"electrons_per_atom": 1.9, "centre_eV": -2.52, "lower_mark_eV": -7.2, "upper_mark_eV": -0.6}, "Au 5d": {"electrons_per_atom": 9.5, "centre_eV": -6.04, "lower_mark_eV": -7.4, "upper_mark_eV": -4.1}, "Si 3p": {"electrons_per_atom": 3.4, "centre_eV": -3.69, "lower_mark_eV": -7.2, "upper_mark_eV": -1.1}}, "states_at_the_fermi_level_per_eV_per_atom": 0.14, "mean_states_per_eV_per_atom_in_ranges_from_the_fermi_level": {"−1.5 to 0 eV": 0.35, "−0.3 to 0 eV": 0.15, "0 to 0.3 eV": 0.2, "0 to 1.5 eV": 0.62}, "shares_at_the_fermi_level_percent": {"Sc 3d": 62, "Si 3p": 20, "Au 5d": 9, "the rest": 9}, "states_at_the_fermi_level_per_eV_per_atom_of_its_element": {"Sc 3d": 0.27, "Au 5d": 0.039, "Si 3p": 0.085}}, "structure": {"cell": {"a": 6.729, "b": 4.035, "c": 11.495, "beta": 90.5}, "sites": [["Sc", "2e", 0.0186, 0.25, 0.2074], ["Sc", "2e", 0.5237, 0.25, 0.1211], ["Sc", "2e", 0.6558, 0.25, 0.4193], ["Au", "2e", 0.0122, 0.25, 0.5934], ["Au", "2e", 0.1578, 0.25, 0.9568], ["Au", "2e", 0.6339, 0.25, 0.7085], ["Si", "2e", 0.2506, 0.25, 0.4146], ["Si", "2e", 0.2699, 0.25, 0.7503], ["Si", "2e", 0.7579, 0.25, 0.9179]], "relaxed_in": "r²SCAN", "starting_structure": "a calculated one from the Open Quantum Materials Database"}, "ground_state": {"method": "r²SCAN", "program": "our DFT code", "energy_above_hull_meV_per_atom": 12, "magnetic_order": "none"}, "notes_on_the_results": {"notes": ["Within 1.5 eV of the Fermi level the density of states, per eV and atom and averaged over about 0.1 eV, is highest (0.88) at +1.40 eV. Within 1.5 eV of the Fermi level it is lowest (0.14) at −0.05 eV.", "The remaining notes are on the crystal's structure and ground state.", "The crystal lies 12 meV per atom above another structure of this formula, a measured one (COD 1510292) in space group P-6m2."]}, "run_times": {"this_property": ["Our DFT code, r²SCAN single point with density of states (18 atoms, 162 k-points, 960-point k-mesh for the density of states): 1.8 min on 16 vCPUs (Intel Xeon)."]}}